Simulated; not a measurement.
{"formula": "Ba3Cr2NbO9", "space_group": "P-3m1", "property": "relaxed structure and formation energy", "method": {"name": "r²SCAN+U (U = 1 eV on Cr)", "program": "dft", "known_error": "On oxides and halides with a U in our tests, it missed measured formation enthalpies by 0.03 eV per atom and volumes by 1% on average. Its competing phases and elements may have used any of our builds. Put on one zero, their energies agreed within 0.13 meV per atom in nine of ten, but about one magnetic run in fifty ended in another state."}, "notes": ["A learned potential took the relaxation's first steps, and DFT finished it. No distortion of lower symmetry was looked for, except any that an order of spins or orbitals brings, so the crystal may be unstable against one.", "The hull is built from a list of measured and predicted phases of these elements, in the same method. Most of those were relaxed by a learned potential and then loosely by DFT, which in a few left the potential's cell as it was.", "The energies of the metals with a U, and of O₂, F₂ and Cl₂, each have a shift that is fitted to measured formation enthalpies.", "The states at the Fermi level are averaged over about 0.1 eV.", "A label such as Ba1 counts that element's sites, in the structure's order.", "The formation energy is relative to bcc Ba, Cr's fitted energy, bcc Nb and O₂'s fitted energy.", "Our list of phases has no other structure of this formula, so none was compared.", "r²SCAN+U can choose the wrong magnetic order, or give one to a crystal that really has none."], "caution": "Some of these results are doubtful; see the notes after them.", "values": {"formation_energy_eV_per_atom": -2.91, "energy_above_hull_meV_per_atom": 46, "band_gap_eV": 0.0, "states_at_fermi_level_per_eV_per_atom": 0.1, "unenhanced_sommerfeld_coefficient_mJ_per_K2_per_mol_of_atoms": 0.24, "density_g_per_cm3": 6.55, "volume_Å3_per_atom": 12.73, "magnetic_order": "antiferromagnetic", "kind_of_order_is_decided_in_this_method": false, "net_moment_μB_per_formula_unit": 0.0, "dimensions_of_bonding": 3, "is_polar": false, "nearest_neighbours_Å": {"Cr–O": 1.96, "Nb–O": 2.0, "Ba–O": 2.79}, "neighbours": {"Ba1": "12 O at 2.82 Å [BaO₁₂ cuboctahedron]", "Ba2": "12 O (3 at 2.79, 6 at 2.82 and 3 at 2.86 Å) [BaO₁₂ cuboctahedron]", "Cr": "6 O (3 at 1.96 and 3 at 2.03 Å) [CrO₆ octahedron]", "Nb": "6 O at 2.00 Å [NbO₆ octahedron]", "O1": "2 Cr at 1.96 Å (180° apart) and 4 Ba (2 at 2.79 and 2 at 2.82 Å)", "O2": "1 Nb at 2.00 Å, 1 Cr at 2.03 Å (Nb–O–Cr 179°) and 4 Ba (3 at 2.82 and 1 at 2.86 Å)"}, "shortest_distances_of_other_pairs_Å": {"Ba–Cr": 3.35, "Ba–Nb": 3.46, "Cr–Cr": 3.92, "Ba–Ba": 3.97}, "lowest_mixture_of_other_formulas": [{"formula": "Ba2CrNbO6", "space_group": "P6_3/mmc", "share_of_atoms": 0.667, "formation_energy_eV_per_atom": -3.104, "structure_is_from": "the Materials Project"}, {"formula": "Ba3Cr2O8", "space_group": "C2", "share_of_atoms": 0.217, "formation_energy_eV_per_atom": -2.686, "structure_is_from": "the Materials Project"}, {"formula": "BaCr2O4", "space_group": "Pmmn", "share_of_atoms": 0.117, "formation_energy_eV_per_atom": -2.611, "structure_is_from": "the Materials Project"}], "energy_above_that_mixture_meV_per_atom": 46}, "structure": {"cell": {"a": 5.645, "c": 6.922}, "sites": [["Ba", "1a", 0, 0, 0], ["Ba", "2d", "1/3", "2/3", 0.3263], ["Cr", "2d", "1/3", "2/3", 0.8421], ["Nb", "1b", 0, 0, 0.5], ["O", "3e", 0.5, 0, 0], ["O", "6i", 0.1671, 0.8329, 0.6671]], "relaxed_in": "r²SCAN+U (U = 1 eV on Cr)", "before_relaxation": {"source": "a calculated one from the Alexandria database", "space_group": "P-3m1", "cell": {"a": 5.739, "c": 7.039}, "sites": [["Ba", "1a", 0, 0, 0], ["Ba", "2d", "1/3", "2/3", 0.3261], ["Cr", "2d", "1/3", "2/3", 0.8403], ["Nb", "1b", 0, 0, 0.5], ["O", "3e", 0.5, 0, 0], ["O", "6i", 0.1667, 0.8333, 0.6666]]}}, "notes_on_the_results": {"notes": ["Through its 12 O, Ba1 shares faces with 6 Ba, 6 Cr and 2 Nb, and corners with 12 Ba. Through its 12 O, Ba2 shares faces with 6 Ba, 5 Cr and 3 Nb, and corners with 12 Ba. Through its 6 O, Cr shares faces with 8 Ba, and corners with 3 Cr (Cr–O–Cr 180°) and 3 Nb. Through its 6 O, Nb shares faces with 8 Ba, and corners with 6 Cr.", "The magnetic order is undecided, since the states that were compared may fill their orbitals differently.", "In its magnetic order, a distortion strains the crystal by up to 0.9% and shifts atoms by up to 0.03 Å, which is averaged out in the structure that is given. Before that averaging, Cr has 6 O at 1.95 to 2.06 Å.", "Occupations of the d shells' natural orbitals, out of 1 for each spin, with U = 1 eV on Cr: Cr, majority 0.98 × 2, 0.73, 0.34, 0.32 and minority 0.27, 0.26, 0.13 × 3.", "The electrons with a U may settle in several states, and this is the lowest that a search found in this cell.", "Any gap is under 0.05 eV. Its Fermi level lies about 0.3 eV below a gap of about 1.4 eV, with 2 holes between them for every 30 atoms.", "The crystal comes out as a metal with its U, which suits insulators: a U favours moments, and an order of charges or orbitals that would open a gap can be missed."]}, "run_times": {"relaxation_and_ground_state": ["The learned potential PET-OMat, first guess at the structure, which DFT may not use (15 atoms): 9 s on 4 vCPUs (AMD EPYC).", "r²SCAN+U single point, 6 runs (15 atoms): from 13 s (144 k-points, light settings) to 36 s (144 k-points, spin-polarised, light settings) on 4 vCPUs (AMD EPYC), summing to 2.0 min.", "r²SCAN+U single point, 25 runs (spin-polarised): from 7 s (30 atoms, 24 k-points, light settings) to 53 s (30 atoms, 144 k-points) on 16 vCPUs (AMD EPYC), summing to 9.2 min.", "r²SCAN+U search for the lowest filling of the orbitals, 2 runs (spin-polarised, light settings): 30 s (30 atoms, 12 k-points) and 78 s (15 atoms, 18 k-points) on 4 vCPUs (AMD EPYC).", "r²SCAN+U relaxation, 6 runs (spin-polarised): from 22 s (15 atoms, 243 k-points, 6 steps) to 52 s (30 atoms, 108 k-points, 5 steps) on 16 vCPUs (AMD EPYC), summing to 3.9 min.", "r²SCAN+U single point with band energies, 2 runs (30 atoms, 144 k-points, spin-polarised): 31 s (bands at 15 k-points) and 1.7 min (bands at 165 k-points) on 16 vCPUs (AMD EPYC).", "Together these used 4.3 vCPU-hours."]}}